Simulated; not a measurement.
{"formula": "MgMn2S4", "space_group": "Imma", "property": "band gap", "method": {"name": "HSE06, without phonons or spin–orbit coupling", "program": "dft", "known_error": "In our tests on 44 magnetic insulators of 3d metals, HSE06 missed the measured gap, mostly an edge of absorption, by 0.7 eV on average, and was usually too wide."}, "notes": ["Whether the gap is direct is judged in the zone of the magnetic cell, which is twice as large as the crystal's primitive cell and folds its bands.", "HSE06 can hold up moments and open a false gap in a compound that is really a metal, as many with one d electron or a mixed valence are.", "The remaining notes are on the crystal's structure and ground state.", "r²SCAN can choose the wrong magnetic order, or give one to a crystal that really has none."], "caution": "The crystal's structure or ground state is in some doubt; see the notes after the results.", "values": {"band_gap_eV": 0.73, "gap_type": "indirect", "least_direct_gap_eV": 1.05}, "structure": {"cell": {"a": 7.07, "b": 7.352, "c": 10.174}, "sites": [["Mg", "4a", 0, 0, 0], ["Mn", "4b", 0, 0, 0.5], ["Mn", "4c", 0.25, 0.25, 0.25], ["S", "8h", 0, 0.0316, 0.2507], ["S", "8i", 0.2489, 0.25, 0.4839]], "relaxed_in": "r²SCAN", "starting_structure": "a calculated one from the Alexandria database"}, "ground_state": {"method": "r²SCAN", "program": "dft", "energy_above_hull_meV_per_atom": 42, "band_gap_eV": 0.13, "magnetic_order": "antiferromagnetic"}, "notes_on_the_results": {"notes": ["The remaining notes are on the crystal's structure and ground state.", "Learned potentials relaxed some other structures of this formula and put them higher, and DFT didn't calculate them, so one may still be lower.", "In its magnetic order, a distortion shifts atoms by up to 0.05 Å, which is averaged out in the structure that is given.", "Calculated moments can open a gap as narrow as this crystal's in one that is really a metal, as r²SCAN's do in TaSe₂, though a real gap may also be wider."]}, "run_times": {"this_property": ["HSE06 single point with band energies (28 atoms, 18 k-points, bands at 8 k-points, spin-polarised): 2.7 min on 16 vCPUs (Intel Xeon).", "HSE06 single point with band energies (28 atoms, 18 k-points, bands at 8 k-points, spin-polarised): 87 s on 32 vCPUs (Intel Xeon).", "PBEsol+U single point, 6 runs (28 atoms, 4 k-points, spin-polarised): 12 to 32 s each on 4 vCPUs, summing to 2.1 min.", "PBEsol+U search for the lowest filling of the orbitals (28 atoms, 4 k-points, spin-polarised, light settings): 48 s on 4 vCPUs (Intel Xeon).", "Together these used 1.7 vCPU-hours."]}}